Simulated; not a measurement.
{"molecule": "ZnMe(GeH3)", "what": "The cross section and rate for the ionisation of (germyl)(methyl)zinc by electrons, with its polarisability, in the gas", "formula": "CH6GeZn", "ligands": {"Me": "methyl", "GeH3": "germyl"}, "about": "Each species is calculated as one molecule in vacuum, in its lowest form found. Molecules are chosen to fill series, and some have never been made.", "series": ["The ions of ZnMeX, in the gas"], "method": {"structure": "The lowest form found of the neutral, a singlet, from starts that the learned potential OrbMol-v2 proposed. It was relaxed in ωB97X-D3(BJ), in PySCF.", "cross_section": "The binary-encounter-Bethe (BEB) model of Kim and Rudd (Phys. Rev. A 50, 3954), a formula with no fitted constant, on the binding and kinetic energies of Hartree–Fock orbitals from PySCF 2.15.1. Those are in def2-TZVP. The level with the largest share (97%) of the orbital that ωB97X-D3(BJ)'s ion lacks is moved to ωB97M-V's vertical ionisation energy, as is any that lies above that, and the others keep Hartree–Fock's energies, which are often too deep. The rates depend strongly on those levels, so they're rougher than the peak. It's the total over all the ions that a collision gives, but leaves out excitation followed by autoionisation. Orbitals of like energies are listed together. Atoms beyond Ne have that basis uncontracted, and SBKJC core potentials, after Huo and Kim (Chem. Phys. Lett. 319, 576). Ionisation from those cores is left out.", "on_G₀W₀'s_levels": "The same sum, on ωB97X-D3(BJ)'s orbitals in that basis, with their binding energies from PySCF's G₀W₀ (density-fitted, by analytic continuation), and with no level moved. Each estimates a band of the photoelectron spectrum, without spin–orbit coupling, though beyond about 20 eV a real band often breaks up into satellites. Levels that DFT puts deeper than 40 eV only keep DFT's energies, and are marked so. A level's make-up is Löwdin's, in the free atoms' orbitals.", "dipole_and_polarisability": "ωB97M-V without its VV10 term, in PySCF, with all electrons in x2c-TZVPPall and diffuse functions. The polarisability is the electronic part alone, from the dipole in small static fields."}, "checks_against_measurements": ["On 13 measured peak cross sections of main-group molecules (etchants, CO2 and halides of Si, Ga, Ge and Sn), BEB on Hartree–Fock's levels is off by a mean of 1.54 Å² (20.6%), and it misses the limits that were set beforehand (20% in values, 50% in their differences, and 85% of those with the right sign). Its mean signed error is -9.8%, and its largest is 3.71 Å². Its differences between related molecules are 38% off, and 10 of the 11 that are clearly not zero have the right sign. On those 13, BEB on G₀W₀'s levels is off by 22.7%, and misses the limits too. On 7 more (alcohols, oxides of nitrogen and C2H2), which are too few to judge, the two are off by 12.5% and 20.6%, or 16.1% and 19.5% with a rough value for SiMe4.", "The rates, and the cross sections away from the peak, aren't checked.", "On 240 measured photoelectron bands up to 20 eV, of 50 small closed-shell molecules with no metal (matched in order), G₀W₀ is off by a mean of 0.24 eV (1.6%) and at most 1.0 eV, which passes the limit of 3% that was set beforehand. On 58 measured first bands of closed shells, many with heavy atoms, G₀W₀ is off by a mean of 0.15 eV (1.3%) and at most 0.5 eV, which passes the limit of 3% that was set beforehand. Radicals' aren't checked.", "On 16 measured polarisabilities (of hydrides, halides, three metallocenes and OsO4), ωB97M-V is off by a mean of 0.31 Å³ (3.6%), which passes the limit of 6% that was set beforehand, as do its trends. It had no case like this one, so this counts as unchecked."], "vertical_ionisation_energy_eV": {"ωB97M-V": 9.12, "PBE0-D3(BJ)": 8.94, "r²SCAN-D4": 8.89, "B2GP-PLYP-D3(BJ)": 9.04, "CCSD(T)": 9.14}, "Hartree–Fock_orbitals_[binding_eV,kinetic_eV,electrons]": [[9.3, 20.4, 2, "moved to the ionisation energy"], [11.7, 26.9, 2], [12.2, 13.9, 4], [14.4, 28.2, 4], [19.4, 28.5, 2], [21.5, 256.5, 2], [21.7, 300.6, 8], [24.8, 46.1, 2], [106.3, 151.2, 6], [158.6, 79.2, 2], [304.5, 435.9, 2]], "BEB_cross_section_Å²": {"10 eV": 0.187, "12 eV": 0.644, "15 eV": 2.2, "20 eV": 4.79, "30 eV": 8.1, "50 eV": 10.4, "70 eV": 10.6, "100 eV": 10.1, "200 eV": 7.97, "500 eV": 4.82, "1000 eV": 3.0}, "its_peak": {"eV": 66, "Å²": 10.7}, "BEB_rate_coefficient_for_Maxwellian_electrons_m³_per_s": {"kT = 2 eV": {"value": 3.9e-16, "with_the_methods'_highest_and_lowest_ionisation_energies": [3.9e-16, 4.4e-16]}, "kT = 3 eV": {"value": 2.9e-15, "with_the_methods'_highest_and_lowest_ionisation_energies": [2.9e-15, 3.1e-15]}, "kT = 5 eV": {"value": 1.8e-14, "with_the_methods'_highest_and_lowest_ionisation_energies": [1.7e-14, 1.8e-14]}, "kT = 10 eV": {"value": 8.4e-14, "with_the_methods'_highest_and_lowest_ionisation_energies": [8.3e-14, 8.5e-14]}}, "on_G₀W₀'s_levels": {"G₀W₀_levels_[binding_eV,kinetic_eV,electrons,make-up]": [[9.2, 22.4, 2, "44% Ge 4p, 36% C 2p"], [11.5, 32.6, 2, "37% C 2p, 36% Zn 4s"], [11.8, 15.2, 4, "57% H 1s, 40% Ge 4p"], [13.7, 35.6, 4, "56% C 2p, 38% H 1s"], [16.7, 257.8, 2, "84% Zn 3d"], [17.0, 298.6, 8, "98% Zn 3d"], [18.0, 29.7, 2, "53% Ge 4s, 34% H 1s"], [21.9, 37.9, 2, "52% C 2s, 40% H 1s"], [90.6, 150.6, 6, "100% Zn 3p", "DFT's"], [137.9, 78.8, 2, "99% Zn 3s", "DFT's"], [278.8, 435.5, 2, "99% C 1s", "DFT's"]], "BEB_cross_section_Å²": {"10 eV": 0.163, "12 eV": 0.668, "15 eV": 2.38, "20 eV": 5.11, "30 eV": 8.66, "50 eV": 11.1, "70 eV": 11.4, "100 eV": 10.9, "200 eV": 8.72, "500 eV": 5.34, "1000 eV": 3.34}, "its_peak": {"eV": 67, "Å²": 11.4}, "BEB_rate_coefficient_for_Maxwellian_electrons_m³_per_s": {"kT = 2 eV": 4.1e-16, "kT = 3 eV": 3.1e-15, "kT = 5 eV": 1.9e-14, "kT = 10 eV": 8.9e-14}, "agreement": "Its first level, at 9.18 eV, is 1% above ωB97M-V's vertical ionisation energy. Its peak is 7% above that on Hartree–Fock's levels, and its rate at kT = 3 eV is 5% above theirs."}, "in_ωB97M-V": {"dipole_moment_D": 1.14, "mean_polarisability_Å³": 11.6}, "atoms_in_ωB97X-D3(BJ)_Å": "Zn 0.000 0.000 0.000; C 0.525 0.721 1.734; H -0.350 0.953 2.347; H 1.142 0.007 2.288; H 1.104 1.642 1.617; Ge -0.637 -0.875 -2.128; H -2.026 -1.542 -2.107; H -0.704 0.210 -3.221; H 0.342 -1.944 -2.649", "run_times": ["ωB97X-D3(BJ) relaxations of a neutral species, with its vibrations, and its single points in four functionals and with spin–orbit coupling, and its ions at that structure, its Hartree–Fock orbitals and its dipole in small fields, in PySCF (9 atoms): 485 s on 4 vCPUs (Intel Xeon).", "ωB97X-D3(BJ) single points of a neutral and its cation, with the neutral's Hartree–Fock orbitals and G0W0 levels, in PySCF (9 atoms): 62 s on 4 vCPUs (Intel Xeon)."]}